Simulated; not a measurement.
{"series": "Core levels of the products of the adsorption of the hydrogen halides on bare MgO(100)", "what_changes": "the halogen", "about": "These values are gathered from the members' own records, and the series may have further members that aren't given here. A pair of members is compared in the methods that have both. The methods disagree on it if two put it in opposite orders, each by more than any stated margin, and it's otherwise too close to tell if one is within that margin. Signs are counted likewise. A percentage is null where the mean size is within the margin. Agreement between methods doesn't show that they're right.", "quantities": [{"quantity": "shift of the named atom's line from the free molecule's, in eV", "methods_and_checks": ["Plane-wave PAW DFT in VASP 6.6.1, as the difference of total energies with and without a core hole, corrected on a surface for the hole's periodic images. Each functional takes the same structure, which r²SCAN+rVV10 in our DFT code relaxed, mostly from a learned potential's proposal. Each element's binding energies are tied to one measured line, so the functionals' agreement on their size shows little, and it's their changes between members that test them. The runs have a frozen core, and on our test molecules r²SCAN's 2p shifts of Al, Si, P and S were on average 6 to 7% larger than all-electron PySCF's, by up to 0.6 eV, and some metals' were off by as large a share or more. A small shift whose initial- and final-state parts nearly cancel can be off by a larger one. A member with unlike atoms of an element gives the sort that its note names. Unless the quantity names an element, that atom can be of another element from one member to the next, as the one that binds comes first. Outside metals each face has its own zero, its vacuum level, so a change of binding energy between faces includes that of their potentials, and spectra wouldn't show it as it stands. Members can differ in their site and coverage, and their own records have the known errors."], "members": [{"member": "HF", "note": "1s of F, bonded to Mg of the surface; counted from free HF's F bonded to H; its sort is unchecked against measurements", "r²SCAN": -6.39, "HSE06": -6.55, "PBEsol": -6.28}, {"member": "HCl", "note": "2p3/2 of Cl, bonded to Mg of the surface; counted from free HCl's Cl bonded to H; its sort is unchecked against measurements", "r²SCAN": -5.34, "HSE06": -5.43, "PBEsol": -5.23}, {"member": "HBr", "note": "3d5/2 of Br, bonded to Mg of the surface; counted from free HBr's Br bonded to H; its sort is unchecked against measurements", "r²SCAN": -4.96, "HSE06": -5.04, "PBEsol": -4.85}], "agreement": {"margin": 0.1, "all methods": {"on_each_member's_sign": {"agree": 3, "disagree": 0}, "on_each_pair's_order": {"agree": 3, "disagree": 0}}, "HSE06 against r²SCAN": {"on_each_member's_sign": {"agree": 3, "disagree": 0}, "on_each_pair's_order": {"agree": 3, "disagree": 0}, "mean_difference": -0.11, "mean_absolute_difference_as_percent_of_the_mean_size": 2.0, "mean_absolute_difference_in_changes_between_members_as_percent_of_their_mean_size": 5.6}, "PBEsol against r²SCAN": {"on_each_member's_sign": {"agree": 3, "disagree": 0}, "on_each_pair's_order": {"agree": 3, "disagree": 0}, "mean_difference": 0.11, "mean_absolute_difference_as_percent_of_the_mean_size": 2.0, "mean_absolute_difference_in_changes_between_members_as_percent_of_their_mean_size": 0.0}}}, {"quantity": "shift from the substrate's own line, of a surface atom that the species has changed, in eV", "methods_and_checks": ["Plane-wave PAW DFT in VASP 6.6.1, as the difference of total energies with and without a core hole, corrected on a surface for the hole's periodic images. Each functional takes the same structure, which r²SCAN+rVV10 in our DFT code relaxed, mostly from a learned potential's proposal. Each element's binding energies are tied to one measured line, so the functionals' agreement on their size shows little, and it's their changes between members that test them. The runs have a frozen core, and on our test molecules r²SCAN's 2p shifts of Al, Si, P and S were on average 6 to 7% larger than all-electron PySCF's, by up to 0.6 eV, and some metals' were off by as large a share or more. A small shift whose initial- and final-state parts nearly cancel can be off by a larger one. A member with unlike atoms of an element gives the sort that its note names. Unless the quantity names an element, that atom can be of another element from one member to the next, as the one that binds comes first. Outside metals each face has its own zero, its vacuum level, so a change of binding energy between faces includes that of their potentials, and spectra wouldn't show it as it stands. Members can differ in their site and coverage, and their own records have the known errors."], "members": [{"member": "HF", "note": "2p3/2 of surface Mg bonded to 5 O, and to F of the species; its sort is unchecked against measurements", "r²SCAN": 0.61, "HSE06": 0.66, "PBEsol": 0.61}, {"member": "HCl", "note": "2p3/2 of surface Mg bonded to 5 O, and to Cl of the species; its sort is unchecked against measurements", "r²SCAN": 0.71, "HSE06": 0.75, "PBEsol": 0.69}, {"member": "HBr", "note": "2p3/2 of surface Mg bonded to 5 O, and to Br of the species; its sort is unchecked against measurements", "r²SCAN": 0.71, "HSE06": 0.74, "PBEsol": 0.68}], "agreement": {"margin": 0.1, "all methods": {"on_each_member's_sign": {"agree": 3, "disagree": 0}, "on_each_pair's_order": {"agree": 0, "disagree": 0, "too_close_to_tell": 3}}, "HSE06 against r²SCAN": {"on_each_member's_sign": {"agree": 3, "disagree": 0}, "on_each_pair's_order": {"agree": 0, "disagree": 0, "too_close_to_tell": 3}, "mean_difference": 0.04, "mean_absolute_difference_as_percent_of_the_mean_size": 5.9, "mean_absolute_difference_in_changes_between_members_as_percent_of_their_mean_size": null}, "PBEsol against r²SCAN": {"on_each_member's_sign": {"agree": 3, "disagree": 0}, "on_each_pair's_order": {"agree": 0, "disagree": 0, "too_close_to_tell": 3}, "mean_difference": -0.0167, "mean_absolute_difference_as_percent_of_the_mean_size": 2.5, "mean_absolute_difference_in_changes_between_members_as_percent_of_their_mean_size": null}}}]}